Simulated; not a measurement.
{"conductor": "Mo (bcc)", "space_group": "Im-3m (229)", "shape": "a free-standing (111) film", "atoms_in_the_bare_cut's_repeat": "Mo13", "cover_on_the_upper_face": "Cl", "nominal_thickness_nm_at_r²SCAN's_lattice": 1.18, "series": ["The (111) films of Mo (bcc), with Cl on the upper face", "Covers on the 1.18 nm (111) film of Mo (bcc)"], "about": "The ballistic conductance counts the channels that are open along the current, with the atoms at rest. It's the most that this perfect periodic structure could pass, with ideal contacts, and isn't a resistivity: a real line conducts far less once it's longer than a mean free path, and roughness can scatter its surface's states most.", "method": "Plane-wave PAW DFT in VASP, in r²SCAN, PBEsol and RPBE, at 450 eV, with the datasets Cl and Mo_pv, about 13 Å of vacuum and no dipole correction. The structure is r²SCAN's, and in PBEsol and RPBE it's scaled evenly to that method's own bulk volume, without being relaxed again. The self-consistent run, which gives the work function, has a Gaussian smearing of 0.06 eV, and k-points that span 60 Å or more. In its fixed potential we took the bands and their slopes at 133 k-points in r²SCAN. Our own script then continued each level linearly across its cell of that mesh, found the chemical potential at 300 K, and averaged the number of open channels over the electrons' energies. The bulk's values are calculated likewise, along the same direction. The nominal thickness is that of a layer that holds the conductor's atoms at the bulk's mean volume for an atom. The adsorption energy is over the bare film and half of a molecule of Cl2, at 0 K and with no zero-point energy, so a negative one binds. 1 fΩ m² is 10⁻¹⁵ Ω m², and one quantum is 77.5 µS.", "structure_found_by": "It's a flat cut through the crystal. It keeps r²SCAN's bulk lattice along its plane, in the shortest repeat. PBEsol relaxed all its atoms, both as cut and from a shaken start with no symmetry. The shaken one ended no lower, to within 6 meV, so r²SCAN then relaxed the other. Longer repeats and other packings weren't searched, so it needn't be the lowest form, and a real film might reconstruct or break up. One Cl atom in each repeat was then set on the upper face at 6 places in turn, and the whole film was shaken and relaxed in PBEsol. Those ended up to 0.37 eV apart, and r²SCAN relaxed the lowest, in any symmetry that it nearly had and that cost it no energy. It did the same for the next that was over 0.02 eV higher, and this is the lower of the two. Other coverages, other orders and starts beneath the face weren't tried. The cover has one atom in each repeat of the bare film, or 5.8 per nm². It's perfectly ordered, so it changes the bands but scatters nothing. Its atoms lie 4.5 Å apart, in rows that are 3.9 Å apart and run at 60° to [10-1] and 30° to [1-21]. r²SCAN's relaxation has 0.1 eV of smearing, and k-points that span 40 Å or more. With those it also tried a start with parallel moments and one with mixed signs. No moment of 0.1 μB stayed that lowers the cell by 3 meV, so the final runs start with no spin.", "tests": "Our sums gave free electrons' exact conductance within 1% in one, two and three dimensions, but they can miscount at a node or a small gap, usually upwards, unless the mesh there is very fine. Several metals' bulk conductances are within about 1% of those that a second code, our DFT code, gave by another method, and CoSi's and CuAl2's within 3%. A finer mesh moved most tested bulks' by at most about 1%. In seven films, of Cu, Ru, Mo, NiAl, MoP, CoSi and NbAs, a cutoff of 600 eV, 5 Å more vacuum, denser k-points or a finer mesh for the bands moved r²SCAN's conductance by at most 1.1%, its excess energy by 0.4% and its work function by 0.03 eV (0.7%). ", "lab_check": "The conductance hasn't been checked against measurements. The work functions missed our check, on 24 clean faces of ten elements, in films of 1.5 nm or more, against Derry, Kern and Worth's recommended values (as arXiv:1902.07811 quotes them). On average r²SCAN's were 0.28 eV (5.9%) off, PBEsol's 0.20 eV (4.2%) and RPBE's 0.41 eV (8.7%), mostly too low, where our mark was 5%. Their changes between faces were 38 to 43% off, against a mark of 35%, though about 89% had the right sign.", "results": {"r²SCAN": {"ballistic_conductance_along": {"[10-1]": {"in_quanta_of_2e2_over_h_per_nm_of_width": 6.33, "per_area_of_the_cross_section_per_fOhm_m2": 0.414, "the_bulk's_per_fOhm_m2": 1.15, "over_the_bulk's": 0.36, "over_the_bare_film's": 0.873, "quanta_with_the_chemical_potential_shifted_by_eV": {"-0.2": 6.53, "-0.1": 6.09, "+0.1": 6.65, "+0.2": 5.16}, "conductivity_over_the_bulk's_if_all_states_had_one_lifetime": 0.111}, "[1-21]": {"in_quanta_of_2e2_over_h_per_nm_of_width": 6.4, "per_area_of_the_cross_section_per_fOhm_m2": 0.419, "the_bulk's_per_fOhm_m2": 1.19, "over_the_bulk's": 0.351, "over_the_bare_film's": 0.886, "quanta_with_the_chemical_potential_shifted_by_eV": {"-0.2": 6.55, "-0.1": 6.15, "+0.1": 6.65, "+0.2": 4.89}, "conductivity_over_the_bulk's_if_all_states_had_one_lifetime": 0.117}}, "density_of_states_at_the_chemical_potential_per_eV_and_atom_of_the_conductor": 0.612, "the_bulk's_density_of_states": 0.543, "mean_of_the_two_faces'_work_functions_eV": 4.27, "adsorption_energy_eV_per_atom": -3.19}, "PBEsol": {"lengths_scaled_by": 0.992, "ballistic_conductance_along": {"[10-1]": {"in_quanta_of_2e2_over_h_per_nm_of_width": 6.84, "per_area_of_the_cross_section_per_fOhm_m2": 0.451, "the_bulk's_per_fOhm_m2": 1.23, "over_the_bulk's": 0.365, "over_the_bare_film's": 0.886, "quanta_with_the_chemical_potential_shifted_by_eV": {"-0.2": 6.69, "-0.1": 6.29, "+0.1": 7.57, "+0.2": 5.01}, "conductivity_over_the_bulk's_if_all_states_had_one_lifetime": 0.117}, "[1-21]": {"in_quanta_of_2e2_over_h_per_nm_of_width": 6.8, "per_area_of_the_cross_section_per_fOhm_m2": 0.448, "the_bulk's_per_fOhm_m2": 1.28, "over_the_bulk's": 0.351, "over_the_bare_film's": 0.885, "quanta_with_the_chemical_potential_shifted_by_eV": {"-0.2": 6.63, "-0.1": 6.4, "+0.1": 7.56, "+0.2": 5.12}, "conductivity_over_the_bulk's_if_all_states_had_one_lifetime": 0.117}}, "density_of_states_at_the_chemical_potential_per_eV_and_atom_of_the_conductor": 0.647, "the_bulk's_density_of_states": 0.584, "mean_of_the_two_faces'_work_functions_eV": 4.26, "adsorption_energy_eV_per_atom": -2.98}, "RPBE": {"lengths_scaled_by": 1.0062, "ballistic_conductance_along": {"[10-1]": {"in_quanta_of_2e2_over_h_per_nm_of_width": 6.45, "per_area_of_the_cross_section_per_fOhm_m2": 0.42, "the_bulk's_per_fOhm_m2": 1.17, "over_the_bulk's": 0.359, "over_the_bare_film's": 0.83, "quanta_with_the_chemical_potential_shifted_by_eV": {"-0.2": 6.32, "-0.1": 6.69, "+0.1": 6.1, "+0.2": 4.18}, "conductivity_over_the_bulk's_if_all_states_had_one_lifetime": 0.112}, "[1-21]": {"in_quanta_of_2e2_over_h_per_nm_of_width": 6.62, "per_area_of_the_cross_section_per_fOhm_m2": 0.431, "the_bulk's_per_fOhm_m2": 1.21, "over_the_bulk's": 0.356, "over_the_bare_film's": 0.862, "quanta_with_the_chemical_potential_shifted_by_eV": {"-0.2": 6.33, "-0.1": 6.57, "+0.1": 6.22, "+0.2": 4.23}, "conductivity_over_the_bulk's_if_all_states_had_one_lifetime": 0.118}}, "density_of_states_at_the_chemical_potential_per_eV_and_atom_of_the_conductor": 0.689, "the_bulk's_density_of_states": 0.602, "mean_of_the_two_faces'_work_functions_eV": 4.12, "adsorption_energy_eV_per_atom": -2.65}}, "agreement_on_the_conductance_per_area": {"[10-1]": {"range_across_methods_as_percent_of_their_mean": 9, "it_is": "below the bulk's in every method"}, "[1-21]": {"range_across_methods_as_percent_of_their_mean": 7, "it_is": "below the bulk's in every method"}}, "inside_the_film": {"about": "In r²SCAN. The shares of the conductance along [10-1] weigh each state by its projections on the atoms' spheres, which favour d orbitals.", "layers": 13, "spacings_of_the_top_layers_in_the_bulk_and_here_A": [[0.91, 0.78], [0.911, 0.881], [0.911, 0.849]], "the_cover": {"atoms_per_nm2": 5.8, "height_over_the_conductor's_highest_atom_A": 1.65, "bonds_within_1.25_times_its_shortest_A": {"Mo": [2.5, 2.56]}, "percent_of_the_conductance": 0.8}, "percent_of_the_conductance_by_layer_from_the_top": [["Mo", 10.3], ["Mo", 3.8], ["Mo", 8.1], ["Mo", 4.8], ["Mo", 8.1], ["Mo", 6.3], ["Mo", 7.5], ["Mo", 6.8], ["Mo", 6.4], ["Mo", 7.8], ["Mo", 10.4], ["Mo", 5.2], ["Mo", 13.7]]}, "structure_in_r²SCAN": {"repeat_A": [[4.4605, 0.0, 0.0], [2.2303, 3.8629, 0.0]], "currents'_directions": {"[10-1]": [1.0, 0.0, 0.0], "[1-21]": [0.0, -1.0, 0.0]}, "atoms_A": [["Mo", 0.061, 0.073, 7.748], ["Mo", 4.522, 2.649, 8.475], ["Mo", 2.291, 1.361, 9.184], ["Mo", 0.061, 0.074, 10.209], ["Mo", 4.522, 2.648, 11.085], ["Mo", 2.291, 1.362, 12.045], ["Mo", 0.061, 0.075, 12.95], ["Mo", 4.522, 2.649, 13.887], ["Mo", 2.291, 1.357, 14.759], ["Mo", 0.061, 0.075, 15.744], ["Mo", 4.522, 2.658, 16.592], ["Mo", 2.291, 1.368, 17.474], ["Mo", 0.061, 0.047, 18.254], ["Cl", 2.291, 1.949, 19.902]]}, "run_times": ["r²SCAN relaxation of a bulk crystal, in VASP, 2 runs (1 atoms): 13 to 24 s each on 16 vCPUs (AMD EPYC).", "r²SCAN bands of a bulk crystal, in VASP (1 atoms): 185 s on 16 vCPUs (AMD EPYC).", "PBEsol relaxation of a bulk crystal, in VASP, 2 runs (1 atoms): 6 to 12 s each on 16 vCPUs (AMD EPYC).", "PBEsol bands of a bulk crystal, in VASP (1 atoms): 104 s on 16 vCPUs (AMD EPYC).", "RPBE relaxation of a bulk crystal, in VASP, 2 runs (1 atoms): 9 to 10 s each on 16 vCPUs (AMD EPYC).", "RPBE bands of a bulk crystal, in VASP (1 atoms): 79 s on 16 vCPUs (AMD EPYC).", "PBEsol relaxation of a film, in VASP, 10 runs (13 to 14 atoms): 163 to 3,257 s each on 16 vCPUs (AMD EPYC, Intel Xeon).", "r²SCAN relaxation of a film, in VASP, 3 runs (13 to 14 atoms): 851 to 2,729 s each on 16 vCPUs (AMD EPYC, Intel Xeon).", "r²SCAN single point of a film, in VASP, 7 runs (13 to 14 atoms): 253 to 2,146 s each on 16 vCPUs (AMD EPYC, Intel Xeon).", "r²SCAN bands of a film, in VASP, 2 runs (13 to 14 atoms): 1,130 to 3,692 s each on 16 vCPUs (AMD EPYC, Intel Xeon).", "r²SCAN single point of a bulk crystal, in VASP (1 atoms): 40 s on 16 vCPUs (AMD EPYC).", "PBEsol bands of a film, in VASP, 2 runs (13 to 14 atoms): 521 to 1,586 s each on 16 vCPUs (AMD EPYC, Intel Xeon).", "PBEsol single point of a bulk crystal, in VASP (1 atoms): 35 s on 16 vCPUs (AMD EPYC).", "RPBE bands of a film, in VASP, 2 runs (13 to 14 atoms): 636 to 1,034 s each on 16 vCPUs (AMD EPYC, Intel Xeon).", "RPBE single point of a bulk crystal, in VASP (1 atoms): 20 s on 16 vCPUs (AMD EPYC).", "PBEsol relaxation of a film, in VASP, which ended unfinished (14 atoms): 3,516 s on 16 vCPUs (Intel Xeon).", "r²SCAN relaxation of a molecule, in VASP, 2 runs (2 atoms): 20 to 36 s each on 16 vCPUs (Intel Xeon).", "r²SCAN single point of a molecule, in VASP (2 atoms): 18 s on 16 vCPUs (AMD EPYC).", "PBEsol single point of a film, in VASP (13 atoms): 216 s on 16 vCPUs (AMD EPYC).", "PBEsol relaxation of a molecule, in VASP, 2 runs (2 atoms): 10 to 11 s each on 16 vCPUs (Intel Xeon).", "PBEsol single point of a molecule, in VASP (2 atoms): 6 s on 16 vCPUs (Intel Xeon).", "RPBE single point of a film, in VASP (13 atoms): 142 s on 16 vCPUs (AMD EPYC).", "RPBE relaxation of a molecule, in VASP, 2 runs (2 atoms): 8 to 14 s each on 16 vCPUs (AMD EPYC).", "RPBE single point of a molecule, in VASP (2 atoms): 9 s on 16 vCPUs (AMD EPYC)."]}